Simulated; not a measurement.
{"formula": "Ca2AlTiO6", "space_group": "P2_1/c", "property": "Bader charges", "method": {"name": "r²SCAN, with Bader's analysis of the density", "program": "our DFT code", "known_error": "In our tests on over 100 crystals, our DFT code's and VASP's mean charges of an element differed by 0.01 e in the median, and by about 0.3 e at most, in perchlorates, where our DFT code's match a calculation with all the electrons."}, "notes": ["A Bader charge is not an oxidation state: in a salt it's usually smaller, and in an alloy it also counts how the atoms share the space.", "Our own script averages the atoms' charges, and gives any maximum of the density on a bond between two like atoms of a non-metal or metalloid to those atoms.", "Electrons between the atoms, as in an electride, count as an atom's unless the density has a maximum there.", "The remaining notes are on the crystal's structure and ground state.", "r²SCAN can give a metal moments that are too large, or that the real one lacks, and can choose the wrong order."], "caution": "The crystal's structure or ground state is in some doubt; see the notes after the results.", "structure": {"cell": {"a": 5.326, "b": 5.352, "c": 9.234, "beta": 125.18}, "sites": [["Ca", "4e", 0.2453, 0.0243, 0.7496], ["Al", "2a", 0, 0, 0], ["Ti", "2d", 0.5, 0, 0.5], ["O", "4e", 0.1888, 0.225, 0.4723], ["O", "4e", 0.2481, 0.7176, 0.4725], ["O", "4e", 0.2996, 0.0092, 0.246]], "relaxed_in": "r²SCAN", "starting_structure": "a calculated one from the Alexandria database"}, "values": {"mean_charges_e": {"Ca": 1.62, "Al": 2.6, "Ti": 2.34, "O": -1.36}, "mean_basin_volumes_Å3": {"Ca": 11.4, "Al": 3.0, "Ti": 6.5, "O": 12.5}}, "ground_state": {"method": "r²SCAN", "program": "our DFT code", "energy_above_hull_meV_per_atom": 78, "magnetic_order": "ferromagnetic"}, "notes_on_the_results": {"notes": ["The remaining notes are on the crystal's structure and ground state.", "The crystal's carriers and moments are those of holes in its anions' p bands. A functional without exact exchange spreads such holes too far, and so can a hybrid on the same symmetric structure. A real crystal would probably trap them, on single anions or in bonds between two, and not be a magnetic metal."]}, "run_times": {"this_property": ["Our DFT code, r²SCAN single point with Bader charges (20 atoms, 420 k-points, spin-polarised): 77 s on 16 vCPUs (Intel Xeon)."]}}